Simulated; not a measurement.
{"subject": "AlAs with C on 3.12% of the As sites (6.8×10²⁰ cm⁻³)", "series": ["Dopants on 3.12% of the As sites of AlAs (6.8×10²⁰ cm⁻³)", "C on As in AlAs"], "host": {"name": "AlAs", "space_group": "F-43m", "conventional_vectors_ang": {"a": [5.679, 0.0, 0.0], "b": [0.0, 0.0, 5.679], "c": [0.0, -5.679, 0.0]}, "about": "Its lattice was relaxed beforehand in our DFT code, with r²SCAN.", "conduction_edge_at": "X", "valence_edge_at": "Γ"}, "cell": {"about": "One neutral dopant in a periodic cell with the undoped lattice, so the dopants form an ordered array, all of them substitutional, with no pairs, clusters or compensating defects. It doesn't show whether so much can be dissolved, or how much of it would be active in a real sample. In particular, one neutral dopant can't form a negative DX centre by taking another's electron.", "formula": "Al32As31C", "nearest_dopants_apart_ang": 11.4, "vectors_ang": [[11.357, 0.0, 0.0], [0.0, 11.357, 0.0], [0.0, 0.0, 11.357]]}, "structure": {"method": "r²SCAN in VASP 6.6.1 (our patched build), on a k-mesh of 3×3×3, through Γ, with our own optimiser. PBEsol first relaxed 6 starts with no symmetry in a cell of 64 atoms: the dopant on its site, with its neighbours moved out or in, with a bond broken in either of two ways, and shaken. r²SCAN then relaxed the lowest few there, each with the symmetry that it nearly had, and the best once more with no symmetry and a bond stretched. A form with less symmetry is taken only if it's lower by about 0.03 eV. In r²SCAN, a dopant whose valence differs from the replaced atom's began with a moment, and unless one is given lost it, or was lower without it. A hybrid's own relaxation, which wasn't run, might trap a carrier that this leaves free.", "site": "As site, beside 4 Al", "point_group": "-43m", "keeps_the_site's_symmetry": true, "dopant's_move_ang": 0.0, "bonds_ang": ["Al 2.025", "Al 2.025", "Al 2.025", "Al 2.025"], "the_replaced_atom's_bonds_ang": ["Al 2.459", "Al 2.459", "Al 2.459", "Al 2.459"], "atoms_near_the_dopant_ang": ["C 0.000 0.000 0.000", "Al -1.169 1.169 1.169", "Al -1.169 -1.169 -1.169", "Al 1.169 1.169 -1.169", "Al 1.169 -1.169 1.169", "As -0.022 2.771 2.771", "As 0.022 2.771 -2.770", "As 0.022 -2.770 2.771", "As -0.022 -2.770 -2.770", "As 2.770 -0.022 2.771", "As 2.770 0.022 -2.770", "As 2.770 2.771 -0.022", "As 2.770 -2.770 0.022", "As -2.771 0.022 2.771", "As -2.771 -0.022 -2.770", "As -2.771 2.771 0.022", "As -2.771 -2.770 -0.022"]}, "lattice_strain": {"method": "r²SCAN in VASP 6.6.1 (our patched build): the doped cell's stress, less the undoped cell's and corrected for the plane waves' cutoff and the forces left on its atoms, over the host's stiffness. This is the strain that would free the cell, to first order, averaged over the dopant's orientations. It includes the free carriers' own effect. The bands below are at the undoped lattice, and the gap's further change is the undoped host's under this strain, in r²SCAN.", "known_error": "Against measured lattices, for 17 dopants in Si, Ge, diamond, GaAs, GaSb and two oxides, the median error in the strain over the dopants' density was 0.25 Å³, or 9%, with every sign right, which passed our check. In those oxides, Nb's in SrTiO₃ was 1% too large, and Sn's in In₂O₃ 37% too small. It has no layered host.", "mean_linear_strain_percent": -0.644, "linear_strain_over_the_dopants'_density_ang3": -9.44, "gap's_further_change_eV": -0.029}, "bands": {"method": "Each method is a self-consistent run in VASP 6.6.1 (our patched build) on the structure above, with a Gaussian smearing of 0.08 eV and no spin–orbit coupling. Our own script unfolds its orbitals by projecting them on the host's Bloch states. A doped cell's band edge is where most of the weight of the host's edge state has gone, so the dopant's own states may lie in the gap beyond it. Where the dopant splits degenerate states, an edge or valley is the mean of those that fold onto one k-point of the cell. Changes are from the same cell with no dopant, and an edge's own shift is against the mean potential at the cores of the host's atoms beyond the dopant's neighbours. A share on an atom is that of the weight within all the atoms' spheres. Carriers count as free where over half of their orbital (or 35%, if that gives a whole number of them) lies on the host's few states nearest the edge, or nearly all on its nearest dozen, and the edge itself holds some. Two filled orbitals that share one such state evenly count as one. The plane waves reach 430 eV, with the PAW files Al_GW, As_GW and C_GW. The undoped host's Fermi surface for that many carriers comes from fine k-meshes of its primitive cell, in the same method, at 0 K, and gives the rigid bands' values. The unfolded band's shift and slope at 4 pairs of k-points then give the values with the dopant, and those with the same carriers in a uniform background in its place. Those points lie away from the array's Bragg planes, on HSE06's surface for the nearest of 0.5, 1, 2 or 3 carriers in the cell. An ordered array also slows an orbital just by mixing in the host's states that it folds nearby, as a random alloy wouldn't. So the slope is divided by that which the same mixture of up to 14 of the nearest would have in the rigid bands. The Fermi level and the edges keep the array's repulsion between those states, except among nearly level ones, whose mean is taken. The optical mass is ne²/ε₀ωp², with ωp unscreened, so a measured plasma edge lies lower by about √ε∞. It has no enhancement by phonons. None of these functionals has the carriers' dynamical screening, which narrows a real doped crystal's gap, and only the hybrid has part of their exchange. The array folds host states near the valence edge onto each other, and the dopant's self-consistent potential mixes them. The scattering potential is the root-mean-square matrix element between those that first become nearly level, about 0.17 eV from the edge and 0.55 Å⁻¹ apart, times the cell's volume. Where a second band is nearly level at the same wavevector, the mean includes the element with it too, which may be zero by symmetry. In the Born approximation the rate of scattering between them goes as its square. It isn't a mobility, and says nothing of scattering between other states. It's left out where the dopant mixes them strongly with further levels.", "known_error": "The masses missed our check against measured plasma energies: for 10 pairs of host and dopant, HSE06's median error was 32%, and the meta-GGAs' 19 to 34%. In HSE06, Mo in In₂O₃ got no mass, and counts as a miss. P in Ge was within 1%, Sn in In₂O₃ about 10% too light, C in GaAs 45% too heavy, and Nb in SrTiO₃ 65% too light. Two labs' masses for Al in ZnO themselves differ by a factor of 1.8. The rise of the absorption edge, or of the Fermi level over the valence edge, missed our check: for 10 donors in oxides and GaN, HSE06's was always above the measured one, by a median of 0.24 eV, or 82%, and the meta-GGAs' by 0.23 to 0.29 eV. It had the right order in 39 of the 41 pairs of one lab's samples that differ by over 0.05 eV. The gap's narrowing by carriers missed our check: for Si in β-Ga₂O₃ and Zn in GaAs, HSE06 gave only about 12% of that inferred from measurements, and the meta-GGAs about 5%. In our tests on F in ZnO and Al in Si, a cutoff of 620 eV with finer grids moved the meta-GGAs' change of gap, Fermi level and mass by at most 1%. For Al in 54 atoms of Si, a finer k-mesh moved HSE06's by 3%, 1% and under 1%. The array's shape matters. For 147 dopants in two shapes of cell, scaled to one concentration, r²SCAN's change of gap differed by a median of 0.012 eV (28% of it), and for one in ten by over 0.04 eV, or more than its own size. Between two shapes of cell, for 120 donors and acceptors in r²SCAN, the dopant's effect on the Fermi level differed by a median of 0.006 eV (2% of its depth), and for one in ten by over 0.04 eV (9%). Its effect on the mass differed by under 4% of the mass for nine in ten.", "HSE06, a screened hybrid": {"k_mesh": "2×2×2, shifted off Γ", "spin": "It was run without spin.", "outcome": "Each dopant gives 1 free hole to the host's valence band, or 6.8×10²⁰ cm⁻³.", "undoped_gap_eV": 2.086, "gap_change_eV": -0.053, "conduction_edge": {"shift_eV": 0.033, "weight_kept_percent": 97, "on_the_dopant_percent": 1.3, "split_between": [{"shift_eV": 0.0, "weight_percent": 66}, {"shift_eV": 0.104, "weight_percent": 31}]}, "valence_edge": {"shift_eV": 0.086, "weight_kept_percent": 98, "on_the_dopant_percent": 1.5}, "free_holes": {"with_the_dopant": {"fermi_level_below_the_valence_edge_eV": 0.138, "fermi_level_below_the_conduction_edge_eV": 2.17, "optical_mass_in_electron_masses": 0.526, "unscreened_plasma_energy_eV": 1.34}, "undoped_in_a_uniform_background": {"gap_change_eV": 0.004, "fermi_level_below_the_valence_edge_eV": 0.153, "optical_mass_in_electron_masses": 0.52, "unscreened_plasma_energy_eV": 1.35}, "undoped_with_rigid_bands": {"fermi_level_below_the_valence_edge_eV": 0.15, "optical_mass_in_electron_masses": 0.523, "unscreened_plasma_energy_eV": 1.34, "states_at_the_fermi_level_per_eV_cm3": 6.7e+21}}, "band_at_the_fermi_surface": {"slope_over_the_undoped_band's": 0.99, "at_each_pair_of_k_points": [0.99, 0.99, 0.99, 0.99], "with_only_the_seven_nearest_put_down_to_the_array": 0.99, "with_the_array's_own_slowing": 0.95, "weight_kept_percent": 93, "on_the_dopant_percent": 1.0, "mostly_in_its_shell": "p", "on_the_replaced_atom_when_undoped_percent": 2.6}, "scattering_potential_for_holes_eV_ang3": 58.0}, "r²SCAN, a meta-GGA": {"k_mesh": "6×6×6, shifted off Γ", "spin": "It was run without spin.", "outcome": "Each dopant gives 1 free hole to the host's valence band, or 6.8×10²⁰ cm⁻³.", "undoped_gap_eV": 1.807, "gap_change_eV": -0.031, "conduction_edge": {"shift_eV": 0.032, "weight_kept_percent": 97, "on_the_dopant_percent": 1.3, "split_between": [{"shift_eV": 0.0, "weight_percent": 66}, {"shift_eV": 0.099, "weight_percent": 31}]}, "valence_edge": {"shift_eV": 0.063, "weight_kept_percent": 98, "on_the_dopant_percent": 1.6}, "free_holes": {"with_the_dopant": {"fermi_level_below_the_valence_edge_eV": 0.129, "fermi_level_below_the_conduction_edge_eV": 1.905, "optical_mass_in_electron_masses": 0.552, "unscreened_plasma_energy_eV": 1.31}, "undoped_in_a_uniform_background": {"gap_change_eV": 0.025, "fermi_level_below_the_valence_edge_eV": 0.143, "optical_mass_in_electron_masses": 0.545, "unscreened_plasma_energy_eV": 1.31}, "undoped_with_rigid_bands": {"fermi_level_below_the_valence_edge_eV": 0.144, "optical_mass_in_electron_masses": 0.543, "unscreened_plasma_energy_eV": 1.32, "states_at_the_fermi_level_per_eV_cm3": 7e+21}, "rigid_bands'_change_with_spin_orbit_coupling": {"fermi_level's_depth_eV": 0.077, "optical_mass_percent": 26}}, "band_at_the_fermi_surface": {"slope_over_the_undoped_band's": 0.98, "at_each_pair_of_k_points": [0.98, 0.98, 0.98, 0.98], "with_only_the_seven_nearest_put_down_to_the_array": 0.98, "with_the_array's_own_slowing": 0.94, "weight_kept_percent": 93, "on_the_dopant_percent": 1.1, "mostly_in_its_shell": "p", "on_the_replaced_atom_when_undoped_percent": 2.6}, "scattering_potential_for_holes_eV_ang3": 54.0}, "TASK, a meta-GGA made for band gaps": {"k_mesh": "6×6×6, shifted off Γ", "spin": "It was run without spin.", "outcome": "Each dopant gives 1 free hole to the host's valence band, or 6.8×10²⁰ cm⁻³.", "undoped_gap_eV": 2.452, "gap_change_eV": -0.036, "conduction_edge": {"shift_eV": 0.038, "weight_kept_percent": 98, "on_the_dopant_percent": 1.1, "split_between": [{"shift_eV": -0.005, "weight_percent": 66}, {"shift_eV": 0.126, "weight_percent": 32}]}, "valence_edge": {"shift_eV": 0.074, "weight_kept_percent": 98, "on_the_dopant_percent": 1.5}, "free_holes": {"with_the_dopant": {"fermi_level_below_the_valence_edge_eV": 0.129, "fermi_level_below_the_conduction_edge_eV": 2.545, "optical_mass_in_electron_masses": 0.555, "unscreened_plasma_energy_eV": 1.3}, "undoped_in_a_uniform_background": {"gap_change_eV": 0.028, "fermi_level_below_the_valence_edge_eV": 0.144, "optical_mass_in_electron_masses": 0.548, "unscreened_plasma_energy_eV": 1.31}, "undoped_with_rigid_bands": {"fermi_level_below_the_valence_edge_eV": 0.145, "optical_mass_in_electron_masses": 0.546, "unscreened_plasma_energy_eV": 1.31, "states_at_the_fermi_level_per_eV_cm3": 6.9e+21}}, "band_at_the_fermi_surface": {"slope_over_the_undoped_band's": 0.98, "at_each_pair_of_k_points": [0.97, 0.98, 0.98, 0.98], "with_only_the_seven_nearest_put_down_to_the_array": 0.98, "with_the_array's_own_slowing": 0.94, "weight_kept_percent": 93, "on_the_dopant_percent": 1.1, "mostly_in_its_shell": "p", "on_the_replaced_atom_when_undoped_percent": 2.6}, "scattering_potential_for_holes_eV_ang3": 56.0}, "LAK, a meta-GGA made for gaps and bonding": {"k_mesh": "6×6×6, shifted off Γ", "spin": "It was run without spin.", "outcome": "Each dopant gives 1 free hole to the host's valence band, or 6.8×10²⁰ cm⁻³.", "undoped_gap_eV": 2.167, "gap_change_eV": -0.031, "conduction_edge": {"shift_eV": 0.041, "weight_kept_percent": 97, "on_the_dopant_percent": 1.2, "split_between": [{"shift_eV": 0.013, "weight_percent": 66}, {"shift_eV": 0.1, "weight_percent": 31}]}, "valence_edge": {"shift_eV": 0.071, "weight_kept_percent": 98, "on_the_dopant_percent": 1.6}, "free_holes": {"with_the_dopant": {"fermi_level_below_the_valence_edge_eV": 0.131, "fermi_level_below_the_conduction_edge_eV": 2.267, "optical_mass_in_electron_masses": 0.57, "unscreened_plasma_energy_eV": 1.29}, "undoped_in_a_uniform_background": {"gap_change_eV": 0.021, "fermi_level_below_the_valence_edge_eV": 0.146, "optical_mass_in_electron_masses": 0.562, "unscreened_plasma_energy_eV": 1.29}, "undoped_with_rigid_bands": {"fermi_level_below_the_valence_edge_eV": 0.146, "optical_mass_in_electron_masses": 0.56, "unscreened_plasma_energy_eV": 1.3, "states_at_the_fermi_level_per_eV_cm3": 6.9e+21}}, "band_at_the_fermi_surface": {"slope_over_the_undoped_band's": 0.98, "at_each_pair_of_k_points": [0.97, 0.98, 0.98, 0.98], "with_only_the_seven_nearest_put_down_to_the_array": 0.98, "with_the_array's_own_slowing": 0.94, "weight_kept_percent": 93, "on_the_dopant_percent": 1.1, "mostly_in_its_shell": "p", "on_the_replaced_atom_when_undoped_percent": 2.6}, "scattering_potential_for_holes_eV_ang3": 55.0}, "agreement": "The methods agree on the number of free carriers. At the undoped lattice the gap narrows in HSE06, r²SCAN, TASK and LAK. Against the rigid bands', the optical mass changes by no more than 8% in HSE06, r²SCAN, TASK and LAK."}, "run_times": ["PBEsol relaxation of a doped cell in VASP, 6 runs (64 atoms): 295 to 605 s each on 8 vCPUs (AMD EPYC, Intel Xeon).", "r²SCAN relaxation of a doped cell in VASP, 2 runs (64 atoms): 390 to 1,720 s each on 32 vCPUs (AMD EPYC).", "r²SCAN bands of the doped cell in VASP (64 atoms): 498 s on 32 vCPUs (AMD EPYC).", "r²SCAN stress of the doped cell in VASP (64 atoms): 1,543 s on 16 vCPUs (Intel Xeon).", "r²SCAN stress of the undoped cell in VASP (64 atoms): 342 s on 32 vCPUs (AMD EPYC).", "r²SCAN bands of the undoped cell in VASP (64 atoms): 592 s on 32 vCPUs (AMD EPYC).", "r²SCAN bands of the undoped cell with carriers in a uniform background in VASP (64 atoms): 414 s on 32 vCPUs (AMD EPYC).", "TASK bands of the doped cell in VASP (64 atoms): 607 s on 32 vCPUs (AMD EPYC).", "TASK bands of the undoped cell in VASP (64 atoms): 459 s on 32 vCPUs (AMD EPYC).", "TASK bands of the undoped cell with carriers in a uniform background in VASP (64 atoms): 415 s on 32 vCPUs (AMD EPYC).", "LAK bands of the doped cell in VASP (64 atoms): 558 s on 32 vCPUs (Intel Xeon).", "LAK bands of the undoped cell in VASP (64 atoms): 553 s on 32 vCPUs (AMD EPYC).", "LAK bands of the undoped cell with carriers in a uniform background in VASP (64 atoms): 497 s on 32 vCPUs (AMD EPYC).", "HSE06 bands of the doped cell in VASP (64 atoms): 1,535 s on 32 vCPUs (AMD EPYC).", "HSE06 bands of the undoped cell in VASP (64 atoms): 1,316 s on 32 vCPUs (AMD EPYC).", "HSE06 bands of the undoped cell with carriers in a uniform background in VASP (64 atoms): 1,137 s on 32 vCPUs (AMD EPYC)."]}